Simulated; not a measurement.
{"material": "amorphous Al₂Mg₂O₅ on Si₃Ge", "family": "amorphous insulators on silicon, germanium and other cubic channels", "design": {"channel": "Si3Ge", "host": "Mg", "guest": "Al", "share": 0.5, "nitrogen": 0}, "what": "one periodic stack of amorphous Al₂Mg₂O₅ and Si₃Ge(001), with two interfaces", "formula": "Al32Mg32Ge24O96Si64", "method": "A stack is periodic, with two abrupt interfaces on Si₃Ge(001), and has no native oxide, interlayer, hydrogen or fixed charge. The insulator has just enough extra anions to take the electrons of the faces' cut bonds. The channel is an unstrained, ordered cell of eight atoms, and not a random alloy. The insulator was melted and quenched between the faces by the learned potential PET-MAD, with every mass set to 25 u, under restraints that keep the channel whole, its back bonds free of anions, the anions apart and the film unpolarised. Then r²SCAN relaxed it for up to about eight steps at one k-point, with the channel's inner planes held, and lined up the two sides by the potentials at their atoms. The insulator's edges are medians over 6 cells of the glass alone, which PET-MAD quenched and r²SCAN relaxed. They are from PBE0 with 1/ε∞ of exact exchange, in one snapshot of PET-MAD's zero-point and 300 K vibrations. The channel's edges are HSE06's at r²SCAN's lattice, with the valence edge raised as spin–orbit coupling raises r²SCAN's. The code is our DFT code, but for the channel's lattice and spin–orbit shift and the glass's ε∞, which are VASP's.", "check_against_measurements": {"summary": "This method failed its check, against internal photoemission from one group on 12 channels and photoemission from seven groups on silicon. Between channels, a change in the insulator's conduction edge over the channel's valence edge was 0.68 eV off (root mean square), where 0.5 was allowed and predicting no change gives 0.70. A change of insulator was 0.69 eV off for electrons, against 0.64, and 0.87 for holes, against 0.92. Without silica, both were about twice as far off as predicting no change. Against internal photoemission, the conduction edges of insulators other than silica lay 0.5 eV too low on silicon, on average, and 0.5 eV too high on germanium. Barriers for holes were 0.7 eV too high on average, and Al₂O₃'s and HfO₂'s on silicon 0.9 to 2.3 eV too high. Nine of the alloy channels weren't compared, SiGe among them. The channel's gap, which the barrier for electrons subtracts, is unchecked, as are the density, the permittivity and the bonds.", "properties": {}}, "caveats": ["The potential feels no long-range field, and it sets where the ions near the interface end up, and so the interface's dipole. Melting eight pairs again in r²SCAN moved their mean barriers by up to 0.7 eV, and the standard errors leave that out.", "A stack has a gap if r²SCAN gives it over 0.3 eV at its one k-point. The others are averaged in, and the mean is unsound if they are the majority.", "By our own rule, a cell is partly crystallised if its cations' strongest Bragg peak is over half a perfect crystal's. Glassy ones have 0.15 to 0.4 of it, and some lie between.", "The hybrid's gaps of these glasses can miss those of real films by about 2 eV either way. Silica's is 9.9 eV against a measured 8.9 (Afanas'ev and Stesmans, 2000)."], "against_photoemission": "This very pair wasn't compared. In the check's Al₂O₃ on Si, the insulator's conduction edge over the channel's valence edge is 1.37 eV below the median of 4 series of measurements (whose values span 0.6 eV), and the barrier for holes is 1.87 eV above the median of 6 series of measurements (whose values span 1.0 eV). In the check's Al₂Hf₂O₇ on Si, the insulator's conduction edge over the channel's valence edge is 0.76 eV below one group's measured value, and the barrier for holes is 1.77 eV above one group's measured value. In the check's AlLaO₃ on Si, the insulator's conduction edge over the channel's valence edge is within 0.1 eV of one group's measured value, and the barrier for holes is 0.36 eV above what follows from that group's gap of the insulator. In the check's MgO on Si, the insulator's conduction edge over the channel's valence edge is 0.80 eV below one group's measured value, and the barrier for holes is 0.31 eV above what follows from that group's gap of the insulator. This design may miss by another amount.", "this_stack": {"electron_barrier_ev": 1.428, "hole_barrier_ev": 4.249, "r2scan_gap_at_one_k_point_ev": 1.201}, "mean_of_all_stacks": {"electron_barrier_ev": 1.688, "hole_barrier_ev": 3.988, "percent_with_a_gap": 100.0}, "partly_crystallised": false, "strongest_bragg_peak_of_the_cations": 0.172, "mean_atom_of_the_channel_faces": {"bonds_to_insulator_anions": 2.125, "bonds_to_insulator_cations": 0.312, "bonds_along_the_face": 0.0, "share_with_under_four_bonds": 0.0}, "largest_force_left_ev_angstrom": 0.281, "quench_ps": 14.4, "structure_from_learned_potential": {"lattice_angstrom": [[10.99, 0.0, 0.0], [0.0, 10.99, 0.0], [0.0, 0.0, 31.527]], "sites_fractional": [["Si", 0.0115, 0.9965, 0.4439], ["Si", 0.2742, 0.2805, 0.4366], ["Si", 0.9682, 0.4885, 0.4416], ["Si", 0.2724, 0.7438, 0.4364], ["Si", 0.4615, 0.9724, 0.4374], ["Si", 0.7779, 0.2656, 0.4326], ["Si", 0.4974, 0.4933, 0.4363], ["Si", 0.7217, 0.714, 0.4296], ["Ge", 0.1171, 0.378, 0.3971], ["Si", 0.3684, 0.1246, 0.3952], ["Ge", 0.122, 0.8626, 0.3978], ["Si", 0.3823, 0.6193, 0.3905], ["Ge", 0.623, 0.3658, 0.3934], ["Si", 0.8841, 0.1147, 0.3952], ["Ge", 0.6164, 0.8745, 0.3944], ["Si", 0.8741, 0.6186, 0.3908], ["Si", 0.0001, 0.2469, 0.3506], ["Ge", 0.2439, 0.9959, 0.3506], ["Si", 0.9989, 0.7473, 0.3498], ["Ge", 0.246, 0.4986, 0.3494], ["Si", 0.497, 0.243, 0.3497], ["Ge", 0.75, 0.0007, 0.3503], ["Si", 0.4986, 0.7492, 0.3477], ["Ge", 0.746, 0.4955, 0.3477], ["Si", 0.1236, 0.1264, 0.305], ["Si", 0.3764, 0.3736, 0.305], ["Si", 0.1236, 0.6264, 0.305], ["Si", 0.3764, 0.8736, 0.305], ["Si", 0.6236, 0.1264, 0.305], ["Si", 0.8764, 0.3736, 0.305], ["Si", 0.6236, 0.6264, 0.305], ["Si", 0.8764, 0.8736, 0.305], ["Si", 0.9986, 0.0014, 0.2624], ["Si", 0.2514, 0.2486, 0.2624], ["Si", 0.9986, 0.5014, 0.2624], ["Si", 0.2514, 0.7486, 0.2624], ["Si", 0.4986, 0.0014, 0.2624], ["Si", 0.7514, 0.2486, 0.2624], ["Si", 0.4986, 0.5014, 0.2624], ["Si", 0.7514, 0.7486, 0.2624], ["Ge", 0.1236, 0.3736, 0.2188], ["Si", 0.3764, 0.1264, 0.2188], ["Ge", 0.1236, 0.8736, 0.2188], ["Si", 0.3764, 0.6264, 0.2188], ["Ge", 0.6236, 0.3736, 0.2188], ["Si", 0.8764, 0.1264, 0.2188], ["Ge", 0.6236, 0.8736, 0.2188], ["Si", 0.8764, 0.6264, 0.2188], ["Si", 0.9986, 0.2486, 0.1743], ["Ge", 0.2514, 0.0014, 0.1743], ["Si", 0.9986, 0.7486, 0.1743], ["Ge", 0.2514, 0.5014, 0.1743], ["Si", 0.4986, 0.2486, 0.1743], ["Ge", 0.7514, 0.0014, 0.1743], ["Si", 0.4986, 0.7486, 0.1743], ["Ge", 0.7514, 0.5014, 0.1743], ["Si", 0.1236, 0.1264, 0.1307], ["Si", 0.3764, 0.3736, 0.1307], ["Si", 0.1236, 0.6264, 0.1307], ["Si", 0.3764, 0.8736, 0.1307], ["Si", 0.6236, 0.1264, 0.1307], ["Si", 0.8764, 0.3736, 0.1307], ["Si", 0.6236, 0.6264, 0.1307], ["Si", 0.8764, 0.8736, 0.1307], ["Si", 0.0077, 0.9963, 0.0887], ["Si", 0.2483, 0.2503, 0.089], ["Si", 0.9949, 0.5146, 0.0856], ["Si", 0.2486, 0.7518, 0.0885], ["Si", 0.5033, 0.0008, 0.0863], ["Si", 0.7476, 0.2514, 0.0891], ["Si", 0.5027, 0.5, 0.0868], ["Si", 0.7519, 0.7524, 0.0846], ["Ge", 0.1232, 0.3807, 0.0468], ["Si", 0.3726, 0.127, 0.046], ["Ge", 0.1086, 0.8533, 0.0419], ["Si", 0.381, 0.635, 0.0464], ["Ge", 0.6192, 0.3638, 0.0408], ["Si", 0.8863, 0.1343, 0.0514], ["Ge", 0.6314, 0.8809, 0.0381], ["Si", 0.8895, 0.6556, 0.0361], ["Si", 0.9938, 0.2614, 0.0054], ["Ge", 0.266, 0.977, 0.003], ["Si", 0.9388, 0.7877, 0.9694], ["Ge", 0.2655, 0.4942, 0.0034], ["Si", 0.4606, 0.2644, 0.9986], ["Ge", 0.7786, 0.0241, 0.9995], ["Si", 0.4843, 0.7652, 0.9985], ["Ge", 0.7752, 0.4859, 0.0035], ["Al", 0.1306, 0.1763, 0.5083], ["O", 0.6501, 0.8679, 0.7505], ["O", 0.6533, 0.6132, 0.7963], ["Mg", 0.4421, 0.8485, 0.5132], ["Mg", 0.4835, 0.5068, 0.7629], ["Al", 0.2116, 0.6736, 0.5352], ["O", 0.1014, 0.1028, 0.4604], ["O", 0.0043, 0.5238, 0.9134], ["Mg", 0.0817, 0.392, 0.5742], ["O", 0.7325, 0.4699, 0.5251], ["Mg", 0.2873, 0.1904, 0.9143], ["O", 0.4961, 0.4923, 0.4939], ["O", 0.5969, 0.0069, 0.6784], ["O", 0.5391, 0.2803, 0.6348], ["Mg", 0.502, 0.9415, 0.728], ["O", 0.9859, 0.5506, 0.487], ["Mg", 0.309, 0.4475, 0.5015], ["O", 0.5335, 0.6824, 0.959], ["Mg", 0.4798, 0.674, 0.5847], ["O", 0.9444, 0.5073, 0.5867], ["O", 0.2462, 0.6678, 0.4799], ["O", 0.7791, 0.1935, 0.6696], ["O", 0.0823, 0.4819, 0.7579], ["Al", 0.144, 0.6435, 0.9182], ["O", 0.8768, 0.3698, 0.4501], ["O", 0.731, 0.1398, 0.9643], ["Al", 0.6478, 0.0568, 0.8416], ["O", 0.7607, 0.5019, 0.9457], ["O", 0.4965, 0.0081, 0.4864], ["Mg", 0.2335, 0.7924, 0.7253], ["O", 0.6873, 0.7324, 0.8712], ["Mg", 0.9923, 0.0717, 0.7713], ["O", 0.7278, 0.992, 0.5216], ["O", 0.4777, 0.194, 0.9535], ["Mg", 0.8839, 0.5867, 0.5355], ["O", 0.8685, 0.9494, 0.6683], ["Al", 0.794, 0.0558, 0.5677], ["Al", 0.0814, 0.4475, 0.7035], ["O", 0.9617, 0.9215, 0.4848], ["O", 0.4, 0.591, 0.6442], ["O", 0.0212, 0.2712, 0.5309], ["O", 0.9933, 0.5506, 0.6771], ["O", 0.154, 0.986, 0.6293], ["Al", 0.3918, 0.9329, 0.8179], ["Al", 0.1998, 0.5835, 0.7681], ["Al", 0.0227, 0.5135, 0.8569], ["O", 0.5566, 0.1922, 0.7449], ["O", 0.494, 0.3586, 0.8106], ["Al", 0.8974, 0.4197, 0.9308], ["Al", 0.456, 0.7206, 0.6732], ["O", 0.1777, 0.0672, 0.5478], ["O", 0.2898, 0.9562, 0.861], ["Mg", 0.766, 0.3227, 0.8521], ["O", 0.7305, 0.2227, 0.4785], ["Mg", 0.716, 0.2772, 0.6205], ["O", 0.52, 0.6522, 0.7174], ["O", 0.327, 0.1379, 0.6938], ["O", 0.9272, 0.8996, 0.7586], ["O", 0.7619, 0.955, 0.8272], ["O", 0.4542, 0.419, 0.7046], ["Al", 0.2652, 0.095, 0.7453], ["Mg", 0.4035, 0.5987, 0.9244], ["O", 0.503, 0.5515, 0.8734], ["O", 0.3703, 0.8542, 0.4534], ["Al", 0.7237, 0.8343, 0.5233], ["O", 0.2121, 0.3966, 0.6779], ["Mg", 0.4754, 0.2432, 0.6925], ["O", 0.4325, 0.0163, 0.6065], ["O", 0.2625, 0.6116, 0.7177], ["O", 0.0551, 0.1923, 0.967], ["Mg", 0.6128, 0.129, 0.5069], ["Al", 0.0265, 0.251, 0.8573], ["O", 0.8332, 0.7608, 0.936], ["Al", 0.7775, 0.9332, 0.7727], ["O", 0.8822, 0.487, 0.8246], ["O", 0.3696, 0.852, 0.6875], ["Mg", 0.4624, 0.1882, 0.5902], ["O", 0.132, 0.1489, 0.8794], ["O", 0.3694, 0.3965, 0.4413], ["O", 0.2423, 0.5453, 0.9507], ["O", 0.0719, 0.7492, 0.9531], ["O", 0.5279, 0.2605, 0.5396], ["O", 0.9217, 0.9386, 0.9783], ["O", 0.8394, 0.6916, 0.6517], ["O", 0.3102, 0.2078, 0.7828], ["Mg", 0.1468, 0.2245, 0.6756], ["O", 0.692, 0.198, 0.817], ["Mg", 0.2311, 0.9062, 0.5749], ["Al", 0.8387, 0.324, 0.6933], ["Al", 0.6187, 0.176, 0.9259], ["O", 0.0102, 0.936, 0.8893], ["O", 0.0952, 0.9646, 0.8071], ["Al", 0.8825, 0.5412, 0.6357], ["O", 0.6132, 0.0512, 0.8938], ["O", 0.9041, 0.3076, 0.8906], ["O", 0.2496, 0.2724, 0.4891], ["O", 0.5841, 0.7592, 0.5347], ["O", 0.446, 0.7796, 0.8261], ["O", 0.2364, 0.0261, 0.9483], ["Al", 0.329, 0.502, 0.6848], ["Mg", 0.323, 0.8874, 0.9184], ["O", 0.1644, 0.7355, 0.7828], ["O", 0.1148, 0.0804, 0.7234], ["O", 0.1061, 0.7904, 0.5497], ["O", 0.1281, 0.63, 0.8604], ["Mg", 0.3179, 0.9989, 0.6553], ["O", 0.7744, 0.2108, 0.5681], ["Mg", 0.2874, 0.6871, 0.8406], ["O", 0.9159, 0.7371, 0.8233], ["O", 0.785, 0.0774, 0.7435], ["Al", 0.5702, 0.6779, 0.841], ["O", 0.2117, 0.5172, 0.5482], ["O", 0.9003, 0.369, 0.9851], ["Mg", 0.8267, 0.8417, 0.6208], ["O", 0.5006, 0.055, 0.816], ["O", 0.2934, 0.7222, 0.9034], ["Mg", 0.8433, 0.8381, 0.8727], ["O", 0.9596, 0.2118, 0.8083], ["O", 0.7053, 0.9679, 0.603], ["Mg", 0.2786, 0.3619, 0.8236], ["Al", 0.4715, 0.2056, 0.7926], ["Al", 0.1298, 0.9956, 0.8592], ["O", 0.9957, 0.3123, 0.7034], ["O", 0.3193, 0.5332, 0.7998], ["Al", 0.027, 0.8214, 0.794], ["Al", 0.9775, 0.8743, 0.537], ["Al", 0.755, 0.0448, 0.687], ["O", 0.845, 0.6532, 0.7436], ["O", 0.626, 0.3136, 0.8925], ["O", 0.7888, 0.3399, 0.7463], ["Mg", 0.6347, 0.6116, 0.5021], ["O", 0.3742, 0.3792, 0.9864], ["O", 0.068, 0.7862, 0.7004], ["O", 0.3578, 0.3212, 0.8795], ["Mg", 0.9537, 0.3686, 0.7781], ["O", 0.9488, 0.0031, 0.574], ["O", 0.8503, 0.7816, 0.5552], ["Al", 0.7092, 0.2097, 0.7622], ["O", 0.1052, 0.3829, 0.8412], ["O", 0.3405, 0.9567, 0.7633], ["O", 0.7611, 0.739, 0.4797], ["Al", 0.5813, 0.4112, 0.5378], ["O", 0.5439, 0.7835, 0.6309], ["Al", 0.565, 0.9423, 0.6279], ["Al", 0.8223, 0.6231, 0.8002], ["Al", 0.9389, 0.6931, 0.6988], ["Mg", 0.0433, 0.0361, 0.9396], ["Mg", 0.6917, 0.6617, 0.9266], ["Mg", 0.8452, 0.3117, 0.5194], ["Mg", 0.0363, 0.9518, 0.6848], ["Al", 0.4992, 0.3867, 0.8674], ["O", 0.3861, 0.868, 0.9798], ["Mg", 0.537, 0.4602, 0.6415], ["O", 0.5464, 0.506, 0.5808], ["O", 0.7785, 0.4257, 0.653], ["O", 0.6164, 0.6088, 0.4405], ["O", 0.3382, 0.7671, 0.5561], ["Al", 0.0821, 0.094, 0.5929], ["O", 0.0967, 0.2367, 0.6156], ["Mg", 0.6703, 0.6991, 0.7394]]}, "structure_after_r2scan": {"lattice_angstrom": [[10.99, 0.0, 0.0], [0.0, 10.99, 0.0], [0.0, 0.0, 31.527]], "sites_fractional": [["Si", 0.0071, 0.9973, 0.4435], ["Si", 0.2702, 0.2809, 0.436], ["Si", 0.9633, 0.4889, 0.4413], ["Si", 0.2702, 0.7402, 0.4352], ["Si", 0.458, 0.9699, 0.437], ["Si", 0.7753, 0.2644, 0.4325], ["Si", 0.4938, 0.4917, 0.4354], ["Si", 0.7167, 0.7131, 0.4291], ["Ge", 0.1132, 0.3782, 0.397], ["Si", 0.3663, 0.124, 0.3958], ["Ge", 0.1188, 0.861, 0.3985], ["Si", 0.3806, 0.6187, 0.3896], ["Ge", 0.6207, 0.3634, 0.3936], ["Si", 0.8817, 0.1149, 0.3951], ["Ge", 0.6143, 0.875, 0.3944], ["Si", 0.8715, 0.6202, 0.391], ["Si", 0.9983, 0.2462, 0.3501], ["Ge", 0.2429, 0.9944, 0.3507], ["Si", 0.9975, 0.7466, 0.3493], ["Ge", 0.2445, 0.4973, 0.3488], ["Si", 0.4952, 0.2416, 0.3493], ["Ge", 0.7492, 0.0003, 0.3498], ["Si", 0.4978, 0.7487, 0.3473], ["Ge", 0.7448, 0.4947, 0.3477], ["Si", 0.1236, 0.1264, 0.305], ["Si", 0.3764, 0.3736, 0.305], ["Si", 0.1236, 0.6264, 0.305], ["Si", 0.3764, 0.8736, 0.305], ["Si", 0.6236, 0.1264, 0.305], ["Si", 0.8764, 0.3736, 0.305], ["Si", 0.6236, 0.6264, 0.305], ["Si", 0.8764, 0.8736, 0.305], ["Si", 0.9986, 0.0014, 0.2624], ["Si", 0.2514, 0.2486, 0.2624], ["Si", 0.9986, 0.5014, 0.2624], ["Si", 0.2514, 0.7486, 0.2624], ["Si", 0.4986, 0.0014, 0.2624], ["Si", 0.7514, 0.2486, 0.2624], ["Si", 0.4986, 0.5014, 0.2624], ["Si", 0.7514, 0.7486, 0.2624], ["Ge", 0.1236, 0.3736, 0.2188], ["Si", 0.3764, 0.1264, 0.2188], ["Ge", 0.1236, 0.8736, 0.2188], ["Si", 0.3764, 0.6264, 0.2188], ["Ge", 0.6236, 0.3736, 0.2188], ["Si", 0.8764, 0.1264, 0.2188], ["Ge", 0.6236, 0.8736, 0.2188], ["Si", 0.8764, 0.6264, 0.2188], ["Si", 0.9986, 0.2486, 0.1743], ["Ge", 0.2514, 0.0014, 0.1743], ["Si", 0.9986, 0.7486, 0.1743], ["Ge", 0.2514, 0.5014, 0.1743], ["Si", 0.4986, 0.2486, 0.1743], ["Ge", 0.7514, 0.0014, 0.1743], ["Si", 0.4986, 0.7486, 0.1743], ["Ge", 0.7514, 0.5014, 0.1743], ["Si", 0.1236, 0.1264, 0.1307], ["Si", 0.3764, 0.3736, 0.1307], ["Si", 0.1236, 0.6264, 0.1307], ["Si", 0.3764, 0.8736, 0.1307], ["Si", 0.6236, 0.1264, 0.1307], ["Si", 0.8764, 0.3736, 0.1307], ["Si", 0.6236, 0.6264, 0.1307], ["Si", 0.8764, 0.8736, 0.1307], ["Si", 0.0098, 0.9937, 0.0887], ["Si", 0.2482, 0.2487, 0.0899], ["Si", 0.9955, 0.5135, 0.0851], ["Si", 0.2511, 0.7504, 0.0885], ["Si", 0.5026, 0.9995, 0.0864], ["Si", 0.7514, 0.2482, 0.0886], ["Si", 0.5037, 0.4991, 0.0871], ["Si", 0.7512, 0.7519, 0.0841], ["Ge", 0.1232, 0.3766, 0.0472], ["Si", 0.3675, 0.1222, 0.0467], ["Ge", 0.1047, 0.8444, 0.0421], ["Si", 0.382, 0.6315, 0.0456], ["Ge", 0.6193, 0.3612, 0.0422], ["Si", 0.8902, 0.1297, 0.0497], ["Ge", 0.628, 0.8789, 0.0369], ["Si", 0.8872, 0.6542, 0.0346], ["Si", 0.9982, 0.2588, 0.0035], ["Ge", 0.2596, 0.9698, 0.0037], ["Si", 0.9218, 0.7747, 0.9672], ["Ge", 0.2669, 0.4862, 0.0044], ["Si", 0.4629, 0.2601, 0.0024], ["Ge", 0.7796, 0.0172, 0.9992], ["Si", 0.4818, 0.7624, 0.9965], ["Ge", 0.7717, 0.4814, 0.0035], ["Al", 0.1244, 0.1795, 0.5082], ["O", 0.6336, 0.8515, 0.7518], ["O", 0.6153, 0.5832, 0.7917], ["Mg", 0.437, 0.847, 0.5129], ["Mg", 0.4669, 0.504, 0.7611], ["Al", 0.2017, 0.6745, 0.534], ["O", 0.0969, 0.1029, 0.4608], ["O", 0.9936, 0.5095, 0.9136], ["Mg", 0.0712, 0.3915, 0.5752], ["O", 0.7241, 0.4663, 0.5253], ["Mg", 0.229, 0.205, 0.9218], ["O", 0.4905, 0.4914, 0.4925], ["O", 0.5805, 0.9923, 0.6784], ["O", 0.5196, 0.273, 0.6344], ["Mg", 0.4861, 0.9176, 0.7269], ["O", 0.9806, 0.5498, 0.4871], ["Mg", 0.2945, 0.4583, 0.4982], ["O", 0.5284, 0.6819, 0.9555], ["Mg", 0.4669, 0.6675, 0.5823], ["O", 0.9328, 0.5061, 0.5885], ["O", 0.2439, 0.6612, 0.4788], ["O", 0.7565, 0.1857, 0.6703], ["O", 0.0661, 0.4721, 0.7589], ["Al", 0.1321, 0.6289, 0.9187], ["O", 0.8713, 0.371, 0.4494], ["O", 0.7497, 0.1243, 0.9588], ["Al", 0.6331, 0.0459, 0.8428], ["O", 0.7521, 0.491, 0.9454], ["O", 0.4919, 0.0053, 0.4862], ["Mg", 0.2151, 0.7804, 0.7245], ["O", 0.6963, 0.68, 0.8585], ["Mg", 0.9752, 0.0632, 0.7698], ["O", 0.721, 0.9887, 0.522], ["O", 0.4977, 0.1817, 0.9616], ["Mg", 0.8785, 0.5839, 0.5362], ["O", 0.8534, 0.9454, 0.6673], ["Al", 0.7836, 0.0509, 0.5688], ["Al", 0.0639, 0.4377, 0.7047], ["O", 0.9541, 0.9221, 0.484], ["O", 0.3786, 0.5821, 0.643], ["O", 0.013, 0.2726, 0.5308], ["O", 0.973, 0.5425, 0.6802], ["O", 0.1414, 0.9812, 0.6282], ["Al", 0.3789, 0.9183, 0.8177], ["Al", 0.1842, 0.5733, 0.7695], ["Al", 0.0076, 0.5042, 0.8571], ["O", 0.5377, 0.1882, 0.7467], ["O", 0.4657, 0.3369, 0.8167], ["Al", 0.886, 0.4057, 0.9303], ["Al", 0.4365, 0.7134, 0.67], ["O", 0.1722, 0.0716, 0.548], ["O", 0.2721, 0.936, 0.8594], ["Mg", 0.7466, 0.3174, 0.8526], ["O", 0.7278, 0.2198, 0.4784], ["Mg", 0.6973, 0.2708, 0.6209], ["O", 0.5027, 0.6506, 0.7143], ["O", 0.3119, 0.1294, 0.6945], ["O", 0.9091, 0.8906, 0.7589], ["O", 0.7446, 0.9405, 0.8281], ["O", 0.438, 0.4134, 0.7039], ["Al", 0.2496, 0.0808, 0.7454], ["Mg", 0.3919, 0.5911, 0.9259], ["O", 0.4889, 0.5351, 0.8757], ["O", 0.3674, 0.8505, 0.4527], ["Al", 0.7156, 0.8313, 0.5233], ["O", 0.1946, 0.3887, 0.6787], ["Mg", 0.4587, 0.2368, 0.6935], ["O", 0.418, 0.011, 0.6053], ["O", 0.2461, 0.6018, 0.7188], ["O", 0.0647, 0.1999, 0.9625], ["Mg", 0.6087, 0.1265, 0.5067], ["Al", 0.007, 0.2407, 0.8549], ["O", 0.8157, 0.7578, 0.932], ["Al", 0.7594, 0.9207, 0.7732], ["O", 0.8613, 0.4801, 0.8275], ["O", 0.3486, 0.8423, 0.6853], ["Mg", 0.4474, 0.1832, 0.5884], ["O", 0.1126, 0.1399, 0.8774], ["O", 0.3632, 0.3991, 0.4397], ["O", 0.2315, 0.5327, 0.9518], ["O", 0.0544, 0.7365, 0.9505], ["O", 0.5208, 0.2567, 0.5391], ["O", 0.9142, 0.9261, 0.9775], ["O", 0.8191, 0.684, 0.655], ["O", 0.2905, 0.1912, 0.7838], ["Mg", 0.1314, 0.216, 0.6765], ["O", 0.6786, 0.1865, 0.8182], ["Mg", 0.2237, 0.9076, 0.5737], ["Al", 0.8209, 0.3148, 0.6936], ["Al", 0.6203, 0.1626, 0.9274], ["O", 0.9992, 0.9288, 0.889], ["O", 0.0797, 0.9575, 0.8057], ["Al", 0.8667, 0.5356, 0.6376], ["O", 0.6021, 0.0389, 0.8951], ["O", 0.8876, 0.2944, 0.8899], ["O", 0.2422, 0.2768, 0.4884], ["O", 0.5765, 0.7543, 0.5338], ["O", 0.4349, 0.7653, 0.8275], ["O", 0.2193, 0.0166, 0.9493], ["Al", 0.3108, 0.4949, 0.685], ["Mg", 0.3047, 0.8793, 0.9187], ["O", 0.1503, 0.7268, 0.7831], ["O", 0.1, 0.0682, 0.7223], ["O", 0.098, 0.7925, 0.5478], ["O", 0.1176, 0.6158, 0.8611], ["Mg", 0.3038, 0.9938, 0.655], ["O", 0.7628, 0.2059, 0.5691], ["Mg", 0.2707, 0.6814, 0.8417], ["O", 0.9098, 0.7299, 0.8252], ["O", 0.7629, 0.0656, 0.7439], ["Al", 0.5486, 0.6493, 0.8384], ["O", 0.2016, 0.519, 0.5477], ["O", 0.8978, 0.362, 0.985], ["Mg", 0.8087, 0.8315, 0.622], ["O", 0.4854, 0.0417, 0.8172], ["O", 0.2797, 0.7118, 0.9048], ["Mg", 0.845, 0.8357, 0.8724], ["O", 0.9415, 0.2049, 0.8058], ["O", 0.6911, 0.9607, 0.6025], ["Mg", 0.2657, 0.3522, 0.8266], ["Al", 0.4508, 0.1907, 0.7941], ["Al", 0.1166, 0.9869, 0.8577], ["O", 0.9779, 0.3024, 0.7036], ["O", 0.3063, 0.5247, 0.8004], ["Al", 0.0124, 0.8129, 0.7931], ["Al", 0.9672, 0.8745, 0.5363], ["Al", 0.7373, 0.036, 0.6873], ["O", 0.8261, 0.646, 0.7493], ["O", 0.6118, 0.3005, 0.8943], ["O", 0.7695, 0.3299, 0.7463], ["Mg", 0.6309, 0.6081, 0.501], ["O", 0.3739, 0.3703, 0.986], ["O", 0.0483, 0.777, 0.7011], ["O", 0.3318, 0.3149, 0.8865], ["Mg", 0.9298, 0.3665, 0.7784], ["O", 0.9402, 0.0033, 0.5728], ["O", 0.8419, 0.7793, 0.5555], ["Al", 0.6912, 0.1999, 0.7632], ["O", 0.0883, 0.3728, 0.8412], ["O", 0.3281, 0.9422, 0.7629], ["O", 0.7548, 0.7379, 0.4794], ["Al", 0.5712, 0.4084, 0.5369], ["O", 0.5259, 0.7766, 0.6285], ["Al", 0.5499, 0.9351, 0.6267], ["Al", 0.7914, 0.6236, 0.8106], ["Al", 0.9176, 0.6839, 0.7033], ["Mg", 0.0291, 0.0288, 0.9395], ["Mg", 0.6844, 0.645, 0.9217], ["Mg", 0.8363, 0.3079, 0.5208], ["Mg", 0.0218, 0.9417, 0.6829], ["Al", 0.4774, 0.3676, 0.8726], ["O", 0.3788, 0.8626, 0.9788], ["Mg", 0.5156, 0.4529, 0.6406], ["O", 0.533, 0.5001, 0.5803], ["O", 0.7639, 0.4174, 0.653], ["O", 0.613, 0.6064, 0.4396], ["O", 0.3292, 0.7663, 0.5544], ["Al", 0.0723, 0.0927, 0.5922], ["O", 0.0854, 0.2334, 0.616], ["Mg", 0.6538, 0.6823, 0.7392]]}, "definitions": "The barrier for holes is the channel's valence edge less the insulator's, and that for electrons is the insulator's conduction edge less the channel's. By our own rule, the glass's valence edge passes over one filled level for every 20 anions, which in oxides usually puts it 0.2 to 0.7 eV under the highest, and with nitrogen can put it further. Its conduction edge passes over up to as many empty levels that are spread over fewer than ten atoms.", "run_times": ["r²SCAN and HSE06 on the channel's crystal in our DFT code (8 atoms): 120 s on 16 vCPUs (Intel Xeon).", "melt, quench and vibrations of the glass with PET-MAD, 6 runs (126 atoms): 1,269 to 2,663 s each on 4 vCPUs (AMD EPYC, Intel Xeon).", "r²SCAN relaxation of the glass in our DFT code, 6 runs (126 atoms): 90 to 244 s each on 16 vCPUs (AMD EPYC, Intel Xeon).", "levels of the glass in our DFT code, once with HSE06 and twice with dielectric-dependent PBE0, 6 runs (126 atoms): 185 to 324 s each on 16 vCPUs (AMD EPYC).", "melt and quench of the insulator on the channel with PET-MAD, 10 runs (248 atoms): 538 to 3,860 s each on 16 vCPUs (AMD EPYC, Intel Xeon).", "r²SCAN relaxation of the stack in our DFT code, 10 runs (248 atoms): 122 to 525 s each on 16 vCPUs (AMD EPYC, Intel Xeon)."]}